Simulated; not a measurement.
{"formula": "Zr4V4Ni3Ru", "space_group": "Amm2", "property": "Mössbauer parameters", "of": {"nucleus": "99Ru"}, "method": {"name": "r²SCAN", "program": "dft", "known_error": "In our tests its isomer shifts missed 11 measured ones by 0.06 mm/s on average, of a range of 1.9."}, "notes": ["The parameters are for atoms at rest. Velocities are for the γ ray of 89.4 keV. The coupling is eQVzz, for the excited level's tabulated quadrupole moment Q of +231 mb (Stone, IAEA, INDC(NDS)-0833, 2021).", "The hyperfine field rests on the calculated magnetic order, leaves out its orbital and dipolar parts, which can be as large, and isn't given as a value. In our tests on two oxides, with parallel spins, it was 0.9 and 2.9 times the measured one.", "The isomer shift is against Ru metal, from the density at the nucleus by a straight line that is fitted to the measured shifts of 11 sites. Four of those are complex ions, which we calculated in salts of our own choice. We haven't compared this nucleus's calculated couplings with measured ones.", "The gradients are those of the magnetic state, whose order, uneven filling of the orbitals or slight distortion can give a site a gradient or an asymmetry that the structure's symmetry forbids.", "Where the asymmetry is near 1, the signs and Vzz's axis say little.", "The remaining notes are on the crystal's structure and ground state.", "r²SCAN can give a metal moments that are too large, or that the real one lacks, and can choose the wrong order."], "caution": "The crystal's structure or ground state is in some doubt; see the notes after the results.", "structure": {"cell": {"a": 8.372, "b": 5.1, "c": 8.737}, "sites": [["Zr", "4c", 0.191, 0, 0], ["Zr", "4c", 0.3193, 0, 0.3324], ["V", "4c", 0.266, 0, 0.6686], ["V", "4d", 0, 0.2488, 0.253], ["Ni", "2b", 0.5, 0, 0.8397], ["Ni", "4e", 0.5, 0.2443, 0.0828], ["Ru", "2a", 0, 0, 0.4992]], "relaxed_in": "r²SCAN", "starting_structure": "a calculated one, made by putting other elements into a structure from the Materials Project or the Crystallography Open Database and relaxing it with the learned potential PET-OMat"}, "values": {"sites": {"Ru": {"isomer_shift_mm_per_s": 0.32, "quadrupole_coupling_mm_per_s": -0.38, "Vzz_1e21_V_per_m2": -4.88, "asymmetry": 0.88, "Vzz_axis": "along a", "contact_hyperfine_field_T": null}}}, "ground_state": {"method": "r²SCAN", "program": "dft", "energy_above_hull_meV_per_atom": 60, "magnetic_order": "ferrimagnetic", "kind_of_order_is_decided_in_this_method": false}, "notes_on_the_results": {"notes": ["At Ru the calculation gives a contact hyperfine field of −3.5 T, counted as positive along the crystal's net spin moment.", "By Löwdin's projections, Ru's d orbitals hold 7.35 electrons, and dxy + dx²−y² − (dxz + dyz)/2 − dz² is +0.02, with z along the axis of Vzz. These counts move charge from anions to cations, so they compare only between sites with like neighbours, and to about 0.03 electron. A positive imbalance makes Vzz more positive, but uneven p orbitals, which aren't counted, often outweigh it.", "The remaining notes are on the crystal's structure and ground state.", "The magnetic order is undecided, since the lowest states are too close to rank with confidence."]}, "run_times": {"this_property": ["r²SCAN single point with electric field gradients, 2 runs (12 atoms, spin-polarised): 71 s (500 k-points) and 2.8 min (1,080 k-points) on 16 vCPUs (AMD EPYC).", "r²SCAN single point (12 atoms, 512 k-points, spin-polarised): 82 s on 16 vCPUs (AMD EPYC).", "Together these used 85 vCPU-minutes."]}}